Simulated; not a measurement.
{"formula": "C14H18N2O4S", "space_group": "P-1", "property": "band gap", "method": {"name": "HSE06, without phonons or spin–orbit coupling, but for the values that name the coupling", "program": "dft", "known_error": ""}, "notes": ["HSE06's band edges were sought on its k-mesh, at points where the ground state's bands lie at or near their edges, and where its own levels pointed to a narrower gap. So a place that symmetry doesn't fix is usually taken from those bands, and is only rough.", "Coordinates of k are in the reciprocal axes of the conventional cell."], "structure": {"cell": {"a": 5.625, "b": 9.513, "c": 13.41, "alpha": 73.39, "beta": 84.37, "gamma": 81.15}, "sites": [["C", "2i", 0.0073, 0.2737, 0.201], ["C", "2i", 0.0504, 0.8375, 0.7011], ["C", "2i", 0.0876, 0.1587, 0.7798], ["C", "2i", 0.088, 0.7907, 0.0603], ["C", "2i", 0.0946, 0.2218, 0.8608], ["C", "2i", 0.1062, 0.9159, 0.2216], ["C", "2i", 0.2099, 0.3725, 0.4422], ["C", "2i", 0.238, 0.8232, 0.6285], ["C", "2i", 0.2804, 0.8651, 0.0629], ["C", "2i", 0.2907, 0.9279, 0.1438], ["C", "2i", 0.311, 0.3858, 0.0738], ["C", "2i", 0.3465, 0.5498, 0.66], ["C", "2i", 0.4102, 0.5396, 0.3106], ["C", "2i", 0.4452, 0.2772, 0.4761], ["H", "2i", 0.0823, 0.7414, -0.003], ["H", "2i", 0.0799, 0.367, 0.5086], ["H", "2i", 0.1358, 0.3318, 0.3846], ["H", "2i", 0.2285, 0.1672, 0.7179], ["H", "2i", 0.2472, 0.4978, 0.0794], ["H", "2i", 0.2429, 0.2817, 0.8623], ["H", "2i", 0.2239, 0.5382, 0.7286], ["H", "2i", 0.2729, 0.9248, 0.5709], ["H", "2i", 0.2333, 0.3749, 0.0054], ["H", "2i", 0.2727, 0.5106, 0.6017], ["H", "2i", 0.3394, 0.5048, 0.2492], ["H", "2i", 0.369, 0.2158, 0.2161], ["H", "2i", 0.4249, 0.8726, 0.0026], ["H", "2i", 0.4426, 0.9824, 0.1489], ["H", "2i", 0.4285, 0.6572, 0.2817], ["H", "2i", 0.4172, 0.1616, 0.5055], ["H", "2i", 0.5064, 0.3716, 0.0647], ["H", "2i", 0.4825, 0.6889, 0.4626], ["O", "2i", 0.0184, 0.8928, 0.4192], ["O", "2i", 0.1542, 0.6404, 0.8505], ["O", "2i", 0.2429, 0.524, 0.3983], ["O", "2i", 0.3756, 0.0095, 0.3282], ["N", "2i", 0.2412, 0.2769, 0.1678], ["N", "2i", 0.3773, 0.7049, 0.6126], ["S", "2i", 0.1238, 0.9901, 0.3276]], "relaxed_in": "r²SCAN+rVV10", "starting_structure": "a measured one from the Crystallography Open Database"}, "values": {"band_gap_eV": 3.99, "gap_type": "indirect", "valence_top_at": "zone-boundary point k = (0.5, 0.5, 0.5)", "conduction_bottom_at": "zone-boundary point k = (0.5, 0, 0)", "least_direct_gap_eV": 4.05, "least_direct_gap_at": "near k = (0.5, 0.25, 0.17)", "band_gap_with_spin_orbit_eV": 3.99}, "ground_state": {"method": "r²SCAN+rVV10", "program": "dft", "energy_above_hull_meV_per_atom": 224, "band_gap_eV": 3.13, "magnetic_order": "none"}, "notes_on_the_results": {"notes": ["Spin–orbit coupling doesn't change the gap in r²SCAN on this structure, and so is taken not to change HSE06's."]}, "run_times": {"this_property": ["HSE06 single point with band energies (78 atoms, 12 k-points, bands at 5 k-points): 21 s on 32 vCPUs (AMD EPYC).", "r²SCAN single point, 2 runs (78 atoms): 9 s (16 k-points) and 29 s (72 k-points) on 16 vCPUs (Intel Xeon).", "r²SCAN single point with band energies, 3 runs (78 atoms, 16 k-points): from 16 s (bands at 44 k-points) to 24 s (bands at 81 k-points) on 16 vCPUs, summing to 58 s.", "r²SCAN+SOC single point with band energies (78 atoms, 16 k-points, with a search for the band edges over many further k-points): 40 s on 16 vCPUs (Intel Xeon).", "Together these used 47 vCPU-minutes.", "Of these, the runs added for a study of the band edges with spin–orbit coupling (methods run: r²SCAN, r²SCAN+SOC) used 36 vCPU-minutes.", "A calculation may also rest on runs that weren't added for it."]}}